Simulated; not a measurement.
{"formula": "Na2MnCl5", "space_group": "Cmcm", "property": "relaxed structure and formation energy", "method": {"name": "r²SCAN+U+rVV10 (U = 1.7 eV on Mn)", "program": "dft", "known_error": "On oxides and halides with a U in our tests, it missed measured formation enthalpies by 0.03 eV per atom and volumes by 2% on average. Its competing phases and elements may have used any of our builds. Put on one zero, their energies agreed within 0.13 meV per atom in nine of ten, but about one magnetic run in fifty ended in another state."}, "notes": ["A learned potential took the relaxation's first steps, and DFT finished it. No distortion of lower symmetry was looked for, except any that an order of spins or orbitals brings, so the crystal may be unstable against one.", "The hull is built from a list of measured and predicted phases of these elements, in the same method. Most of those were relaxed by a learned potential and then loosely by DFT, which in a few left the potential's cell as it was.", "The energies of the metals with a U, and of O₂, F₂ and Cl₂, each have a shift that is fitted to measured formation enthalpies.", "A label such as Cl1 counts that element's sites, in the structure's order.", "The formation energy is relative to bcc Na, Mn's fitted energy and Cl₂'s fitted energy.", "Our list of phases has no other structure of this formula, so none was compared.", "Its gap is called direct or indirect in the zone of the magnetic cell, which is twice as large as the crystal's primitive cell and folds its bands.", "In our tests on five chlorides and bromides, the gap in r²SCAN with a U was up to 1.5 eV too narrow.", "r²SCAN+U+rVV10 can choose the wrong magnetic order, or give one to a crystal that really has none."], "caution": "Some of these results are doubtful; see the notes after them.", "values": {"formation_energy_eV_per_atom": -1.636, "energy_above_hull_meV_per_atom": 36, "band_gap_eV": 1.33, "gap_is_direct": true, "least_direct_gap_eV": 1.33, "density_g_per_cm3": 2.26, "volume_Å3_per_atom": 25.57, "magnetic_order": "antiferromagnetic", "kind_of_order_is_decided_in_this_method": true, "net_moment_μB_per_formula_unit": 0.0, "dimensions_of_bonding": 3, "is_polar": false, "nearest_neighbours_Å": {"Mn–Cl": 2.27, "Na–Cl": 2.7}, "neighbours": {"Na": "6 Cl at 2.70 to 2.95 Å", "Mn": "6 Cl (2 at 2.27, 2 at 2.34 and 2 at 2.70 Å) [MnCl₆ octahedron, uneven bonds]", "Cl1": "2 Mn at 2.70 Å and 2 Na at 2.70 Å", "Cl2": "1 Mn at 2.27 Å and 2 Na at 2.72 and 2.80 Å", "Cl3": "1 Mn at 2.34 Å and 3 Na (2 at 2.74 and 1 at 2.95 Å)"}, "shortest_distances_of_other_pairs_Å": {"Na–Mn": 3.9, "Na–Na": 3.93}, "lowest_mixture_of_other_formulas": [{"formula": "Na6MnCl8", "space_group": "Fm-3m", "share_of_atoms": 0.469, "formation_energy_eV_per_atom": -2.003, "structure_is_from": "the Materials Project"}, {"formula": "Na2MnCl6", "space_group": "P2_1/c", "share_of_atoms": 0.281, "formation_energy_eV_per_atom": -1.496, "structure_is_from": "Alexandria"}, {"formula": "MnCl3", "space_group": "P-1", "share_of_atoms": 0.25, "formation_energy_eV_per_atom": -1.253, "structure_is_by_analogy": true}], "energy_above_that_mixture_meV_per_atom": 36}, "structure": {"cell": {"a": 5.394, "b": 12.545, "c": 12.092}, "sites": [["Na", "8f", 0, 0.1633, 0.0771], ["Mn", "4c", 0, 0.8145, 0.25], ["Cl", "4c", 0, 0.3, 0.25], ["Cl", "8f", 0, 0.0561, 0.6188], ["Cl", "8f", 0, 0.3146, 0.61]], "relaxed_in": "r²SCAN+U+rVV10 (U = 1.7 eV on Mn)", "before_relaxation": {"source": "a calculated one from the Alexandria database", "space_group": "Cmcm", "cell": {"a": 5.521, "b": 12.956, "c": 12.251}, "sites": [["Na", "8f", 0, 0.1621, 0.0795], ["Mn", "4c", 0, 0.817, 0.25], ["Cl", "4c", 0, 0.298, 0.25], ["Cl", "8f", 0, 0.0586, 0.6203], ["Cl", "8f", 0, 0.308, 0.6133]]}}, "notes_on_the_results": {"notes": ["Through its 6 Cl, Na shares edges with 3 Na and 3 Mn, and corners with 3 Na (Na–Cl–Na 101 to 160°) and 1 Mn. Through its 6 Cl, Mn shares edges with 6 Na, and corners with 2 Na and 2 Mn (Mn–Cl–Mn 172°).", "The relaxed crystal is itself among the listed phases, one from Alexandria.", "Occupations of the d shells' natural orbitals, out of 1 for each spin, with U = 1.7 eV on Mn: Mn, majority 1.00 × 3, 0.99, 0.61 and minority 0.25, 0.13, 0.07, 0.05 × 2.", "The electrons with a U may settle in several states, and this is the lowest that a search found in this cell."]}, "run_times": {"relaxation_and_ground_state": ["The learned potential PET-OMat, first guess at the structure, which DFT may not use (16 atoms): 32 s on 4 vCPUs (AMD EPYC).", "r²SCAN+U+rVV10 single point, 6 runs (16 atoms, spin-polarised): from 12 s to 18 s (both of those: 30 k-points, light settings) on 4 vCPUs (AMD EPYC), summing to 87 s.", "r²SCAN+U+rVV10 single point, 11 runs (spin-polarised): from 8 s (32 atoms, 20 k-points, light settings) to 22 s (32 atoms, 24 k-points, light settings) on 16 vCPUs, summing to 2.6 min.", "r²SCAN+U+rVV10 search for the lowest filling of the orbitals, 2 runs (spin-polarised, light settings): 36 s (32 atoms, 4 k-points) and 57 s (16 atoms, 12 k-points) on 4 vCPUs (AMD EPYC).", "r²SCAN+U+rVV10 relaxation (16 atoms, 48 k-points, spin-polarised, 6 steps): 33 s on 16 vCPUs (Intel Xeon).", "r²SCAN+U+rVV10 single point with band energies, 3 runs (32 atoms, 48 k-points, spin-polarised): from 64 s (bands at 57 k-points) to 2.2 min (bands at 55 k-points) on 16 vCPUs (Intel Xeon), summing to 4.6 min.", "Together these used 2.3 vCPU-hours."]}}